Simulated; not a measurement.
{"material": "Cd(0001) on Ta₂B(101) (CuAl₂ structure)", "family": "metal films on borides", "design": {"metal": "Cd(0001)", "substrate": "Ta2B(101)"}, "interface": "Cd(0001) on Ta₂B(101) (CuAl₂ structure)", "metal_structure": "hcp", "model": "A clean film on a clean face, at 0 K. It is strained to a common cell with at least six of its atoms to a layer, and never to a smaller one or a multiple of that, even where the two lattices match, so it usually meets the face at many different sites. The work of adhesion is the work to part them, or twice the metal's surface energy if that is less. The contact angle follows from it by the Young–Dupré equation.", "method": "r²SCAN+rVV10 with PAW at 450 eV, in the DFT code. The learned potential PET-MAD searched for the face's reconstruction and the film's placing, and DFT relaxed the lowest that it found, with the ceramic's lower half held and the film's outer layers rigid. There is no dipole correction. Each material's crystal and surface energy, and an insulator's band edges, were calculated once beforehand, and aren't among this design's timed runs.", "check_against_measurements": {"summary": "The work of adhesion was compared with published wetting, mostly read at second hand (Samsonov 1973, Passerone 2006 and 2007, and others). Nearly all is of liquid drops, whose works were divided by 0.78, the median ratio of the liquids' measured tensions to the calculated surface energies. On 18 pairs, changes were 1.21 J/m² off, against 1.36 for predicting none. All 18 were calculated to wet fully, though 13 were measured at over 90°, perhaps on oxidised faces. Each value is then twice the metal's surface energy, whatever the substrate. With one disputed pair, Cu on TiB₂, the method is no better than predicting no change. The height is unchecked. Those pairs are all on TiB₂, ZrB₂ and HfB₂, so the other borides are unchecked, as are films of Sb, Bi and compounds.", "properties": {"work of adhesion": {"bar": "missed, with an error in a change of 1.21 J/m² where at most 0.45 was allowed, and 55% of signs right where 80% were needed", "least_change_taken_as_resolved": "1.3 J/m²"}}}, "caution": "Some of these results are doubtful; see the notes after them.", "work_of_adhesion_J_per_m2": 0.92, "work_to_part_J_per_m2": 2.53, "work_to_part_before_sides_relax_J_per_m2": 3.26, "work_to_part_by_PET_MAD_J_per_m2": 2.17, "contact_angle_degrees": 0, "metal_surface_energy_J_per_m2": 0.46, "ceramic_surface_energy_mean_of_both_faces_J_per_m2": 3.65, "first_layer_above_highest_ceramic_atom_angstrom": 2.1, "first_layer_to_nearest_ceramic_atom": {"Cd–Ta": {"least_angstrom": 2.85, "mean_angstrom": 2.93}, "Cd–B": {"least_angstrom": 2.48, "mean_angstrom": 3.3}}, "in_the_top_angstrom_of_a_cell_of_the_bare_face": "2 Ta and 1 B", "area_angstrom2": 87.1, "film_principal_strains": [-0.0221, -0.0274], "angle_as_laid_between_film_shortest_in_plane_bond_and_face_shortest_repeat_degrees": 7.6, "k_mesh": [5, 2, 1], "crystals": ["Ta₂B is indexed in I4/mcm, with a = 5.775 Å, c = 4.853 Å, as DFT relaxed it. It started from the Crystallography Open Database's entry 1511330, which PET-MAD relaxed first."], "structure_relaxed_by_PET_MAD": {"cell_angstrom": [[3.511, 4.586, 0.0], [-11.979, 9.171, 0.0], [0.0, 0.0, 31.956]], "elements": ["Ta", "Ta", "Ta", "Ta", "B", "B", "B", "B", "Ta", "Ta", "Ta", "Ta", "Ta", "Ta", "Ta", "Ta", "B", "B", "B", "B", "Ta", "Ta", "Ta", "Ta", "Ta", "Ta", "Ta", "Ta", "B", "B", "B", "B", "Ta", "Ta", "Ta", "Ta", "Ta", "Ta", "Ta", "Ta", "B", "B", "B", "B", "Ta", "Ta", "Ta", "Ta", "Ta", "Ta", "Ta", "Ta", "B", "B", "B", "B", "Ta", "Ta", "Ta", "Ta", "Ta", "Ta", "Ta", "Ta", "B", "B", "B", "B", "Ta", "Ta", "Ta", "Ta", "Cd", "Cd", "Cd", "Cd", "Cd", "Cd", "Cd", "Cd", "Cd", "Cd", "Cd", "Cd", "Cd", "Cd", "Cd", "Cd", "Cd", "Cd", "Cd", "Cd", "Cd", "Cd", "Cd", "Cd", "Cd", "Cd", "Cd", "Cd", "Cd", "Cd", "Cd", "Cd", "Cd", "Cd", "Cd", "Cd", "Cd", "Cd", "Cd", "Cd", "Cd", "Cd", "Cd", "Cd", "Cd", "Cd", "Cd", "Cd"], "positions_angstrom": [[-3.251, 8.539, 5.5], [-8.001, 8.539, 5.5], [2.738, 3.954, 5.5], [-2.012, 3.954, 5.5], [-5.694, 8.023, 5.976], [-10.444, 8.023, 5.976], [0.295, 3.438, 5.976], [-4.455, 3.438, 5.976], [-4.429, 5.758, 6.018], [-5.669, 10.343, 6.018], [-10.419, 10.343, 6.018], [0.321, 5.758, 6.018], [-2.055, 6.34, 7.234], [-6.805, 6.34, 7.234], [-8.044, 10.926, 7.234], [-0.816, 1.755, 7.234], [-6.669, 8.757, 7.446], [-11.419, 8.757, 7.446], [-0.68, 4.171, 7.446], [-5.43, 4.171, 7.446], [-4.363, 8.269, 7.908], [-9.113, 8.269, 7.908], [1.626, 3.683, 7.908], [-3.124, 3.683, 7.908], [-4.492, 5.802, 9.08], [-5.731, 10.388, 9.08], [-10.481, 10.388, 9.08], [0.258, 5.802, 9.08], [-2.155, 5.293, 9.565], [-6.905, 5.293, 9.565], [-8.145, 9.879, 9.565], [-0.916, 0.708, 9.565], [-2.101, 7.669, 9.727], [-6.851, 7.669, 9.727], [-8.09, 12.255, 9.727], [-0.862, 3.084, 9.727], [-4.505, 8.216, 11.013], [-9.256, 8.216, 11.021], [1.48, 3.63, 11.009], [-3.269, 3.627, 11.024], [-3.179, 6.027, 11.109], [-4.415, 10.617, 11.101], [-9.167, 10.614, 11.106], [1.573, 6.03, 11.099], [-5.612, 5.559, 11.641], [-6.854, 10.15, 11.634], [0.376, 0.976, 11.637], [-0.87, 5.56, 11.635], [-2.271, 7.673, 12.831], [-7.027, 7.68, 12.811], [-8.261, 12.262, 12.826], [-1.05, 3.088, 12.817], [-4.691, 7.213, 13.337], [-5.931, 11.798, 13.36], [1.294, 2.626, 13.323], [0.053, 7.2, 13.37], [-3.344, 5.031, 13.47], [-4.591, 9.629, 13.427], [-9.324, 9.624, 13.465], [1.389, 5.037, 13.419], [-5.713, 5.622, 14.747], [-6.989, 10.191, 14.717], [0.287, 1.027, 14.717], [-1.011, 5.591, 14.741], [-5.723, 7.955, 14.72], [-6.945, 12.543, 14.755], [0.253, 3.365, 14.715], [-0.955, 7.936, 14.761], [-3.416, 7.56, 15.36], [-8.078, 7.262, 15.367], [-9.431, 12.186, 15.354], [-2.104, 2.605, 15.397], [-1.197, 6.955, 17.42], [0.142, 9.497, 16.616], [-2.834, 9.692, 17.58], [-5.662, 9.115, 17.042], [-0.655, 11.629, 18.277], [-4.318, 12.157, 18.349], [-7.109, 11.702, 17.312], [-9.921, 11.771, 18.351], [-5.724, 14.187, 16.688], [-8.878, 14.472, 17.504], [-10.506, 16.737, 18.37], [-8.217, 18.153, 17.074], [0.614, 7.449, 21.14], [2.432, 9.794, 20.063], [-0.439, 10.144, 20.868], [-3.404, 10.472, 20.629], [-2.159, 7.88, 20.284], [-1.68, 12.827, 20.868], [-4.63, 13.137, 21.095], [-7.214, 13.578, 19.83], [-6.398, 10.726, 20.04], [-5.534, 15.893, 21.118], [-8.439, 16.25, 20.679], [-10.173, 13.977, 20.475], [-0.989, 6.817, 23.67], [0.766, 9.109, 23.67], [-2.108, 9.492, 23.67], [-4.982, 9.874, 23.67], [-0.353, 11.784, 23.67], [-3.227, 12.166, 23.67], [-6.101, 12.549, 23.67], [-8.975, 12.931, 23.67], [-4.346, 14.841, 23.67], [-7.22, 15.224, 23.67], [-10.094, 15.606, 23.67], [-8.338, 17.898, 23.67], [0.554, 7.454, 26.456], [2.309, 9.746, 26.456], [-0.565, 10.128, 26.456], [-3.439, 10.51, 26.456], [-2.32, 7.836, 26.456], [-1.684, 12.803, 26.456], [-4.558, 13.185, 26.456], [-7.432, 13.568, 26.456], [-6.313, 10.893, 26.456], [-5.676, 15.86, 26.456], [-8.551, 16.242, 26.456], [-10.306, 13.95, 26.456]]}, "structure_relaxed_by_DFT": {"cell_angstrom": [[3.511, 4.586, 0.0], [-11.979, 9.171, 0.0], [0.0, 0.0, 31.956]], "elements": ["Ta", "Ta", "Ta", "Ta", "B", "B", "B", "B", "Ta", "Ta", "Ta", "Ta", "Ta", "Ta", "Ta", "Ta", "B", "B", "B", "B", "Ta", "Ta", "Ta", "Ta", "Ta", "Ta", "Ta", "Ta", "B", "B", "B", "B", "Ta", "Ta", "Ta", "Ta", "Ta", "Ta", "Ta", "Ta", "B", "B", "B", "B", "Ta", "Ta", "Ta", "Ta", "Ta", "Ta", "Ta", "Ta", "B", "B", "B", "B", "Ta", "Ta", "Ta", "Ta", "Ta", "Ta", "Ta", "Ta", "B", "B", "B", "B", "Ta", "Ta", "Ta", "Ta", "Cd", "Cd", "Cd", "Cd", "Cd", "Cd", "Cd", "Cd", "Cd", "Cd", "Cd", "Cd", "Cd", "Cd", "Cd", "Cd", "Cd", "Cd", "Cd", "Cd", "Cd", "Cd", "Cd", "Cd", "Cd", "Cd", "Cd", "Cd", "Cd", "Cd", "Cd", "Cd", "Cd", "Cd", "Cd", "Cd", "Cd", "Cd", "Cd", "Cd", "Cd", "Cd", "Cd", "Cd", "Cd", "Cd", "Cd", "Cd"], "positions_angstrom": [[-3.251, 8.539, 5.5], [-8.001, 8.539, 5.5], [2.738, 3.954, 5.5], [-2.012, 3.954, 5.5], [-5.694, 8.023, 5.976], [-10.444, 8.023, 5.976], [0.295, 3.438, 5.976], [-4.455, 3.438, 5.976], [-4.429, 5.758, 6.018], [-5.669, 10.343, 6.018], [-10.419, 10.343, 6.018], [0.321, 5.758, 6.018], [-2.055, 6.34, 7.234], [-6.805, 6.34, 7.234], [-8.044, 10.926, 7.234], [-0.816, 1.755, 7.234], [-6.669, 8.757, 7.446], [-11.419, 8.757, 7.446], [-0.68, 4.171, 7.446], [-5.43, 4.171, 7.446], [-4.363, 8.269, 7.908], [-9.113, 8.269, 7.908], [1.626, 3.683, 7.908], [-3.124, 3.683, 7.908], [-4.492, 5.802, 9.08], [-5.731, 10.388, 9.08], [-10.481, 10.388, 9.08], [0.258, 5.802, 9.08], [-2.155, 5.293, 9.565], [-6.905, 5.293, 9.565], [-8.145, 9.879, 9.565], [-0.916, 0.708, 9.565], [-2.101, 7.669, 9.727], [-6.851, 7.669, 9.727], [-8.09, 12.255, 9.727], [-0.862, 3.084, 9.727], [-4.508, 8.232, 10.992], [-9.259, 8.23, 10.992], [1.481, 3.647, 10.988], [-3.27, 3.643, 10.995], [-3.215, 6.063, 11.141], [-4.45, 10.645, 11.131], [-9.203, 10.649, 11.138], [1.541, 6.059, 11.126], [-5.638, 5.549, 11.624], [-6.873, 10.138, 11.612], [0.353, 0.964, 11.621], [-0.888, 5.553, 11.614], [-2.243, 7.664, 12.809], [-6.995, 7.672, 12.787], [-8.225, 12.251, 12.808], [-1.01, 3.089, 12.789], [-4.674, 7.185, 13.277], [-5.906, 11.771, 13.316], [1.318, 2.607, 13.269], [0.081, 7.185, 13.327], [-3.335, 5.002, 13.445], [-4.575, 9.591, 13.417], [-9.317, 9.591, 13.44], [1.407, 5.008, 13.402], [-5.713, 5.603, 14.699], [-6.982, 10.161, 14.666], [0.277, 1.014, 14.656], [-0.993, 5.567, 14.675], [-5.724, 7.928, 14.688], [-6.91, 12.507, 14.724], [0.265, 3.345, 14.679], [-0.928, 7.914, 14.722], [-3.411, 7.531, 15.31], [-8.048, 7.211, 15.311], [-9.408, 12.15, 15.304], [-2.056, 2.586, 15.334], [-1.106, 6.954, 17.301], [0.183, 9.488, 16.505], [-2.745, 9.637, 17.526], [-5.549, 9.09, 16.881], [-0.63, 11.587, 18.199], [-4.247, 12.146, 18.201], [-7.089, 11.574, 17.268], [-9.947, 11.691, 18.234], [-5.822, 14.105, 16.506], [-8.848, 14.424, 17.422], [-10.379, 16.752, 18.265], [-8.127, 18.151, 16.925], [0.638, 7.423, 20.945], [2.456, 9.743, 20.156], [-0.369, 10.163, 20.822], [-3.283, 10.508, 20.542], [-2.1, 7.887, 20.133], [-1.574, 12.866, 20.716], [-4.49, 13.202, 20.909], [-7.125, 13.592, 19.698], [-6.21, 10.86, 20.164], [-5.439, 15.921, 20.93], [-8.383, 16.201, 20.627], [-10.124, 13.948, 20.367], [-0.92, 6.818, 23.438], [0.835, 9.111, 23.438], [-2.039, 9.493, 23.438], [-4.913, 9.875, 23.438], [-0.284, 11.786, 23.438], [-3.158, 12.168, 23.438], [-6.032, 12.55, 23.438], [-8.906, 12.932, 23.438], [-4.277, 14.842, 23.438], [-7.151, 15.225, 23.438], [-10.025, 15.607, 23.438], [-8.27, 17.9, 23.438], [0.623, 7.455, 26.223], [2.378, 9.748, 26.223], [-0.496, 10.13, 26.223], [-3.37, 10.512, 26.223], [-2.252, 7.837, 26.223], [-1.615, 12.804, 26.223], [-4.489, 13.187, 26.223], [-7.363, 13.569, 26.223], [-6.244, 10.894, 26.223], [-5.608, 15.862, 26.223], [-8.482, 16.244, 26.223], [-10.237, 13.951, 26.223]]}, "work_of_adhesion_is_capped": "The calculated work to part is larger than the metal's own work of cohesion, so the work of adhesion is the latter. The work to part is the interface's, and a margin of under about 0.1 J/m² doesn't settle which would break first.", "notes_on_the_results": {"warnings": ["The first layer's atoms have moved sideways against one another by 0.8 Å in rms, so that layer has turned or rearranged under the rest of the film, and the results are for that structure. In PET-MAD this placing takes 2.17 J/m² to part, against a median of 2.15 for all 16.", "In every placing that PET-MAD tried, some atom left its layer, so this interface is not abrupt."]}, "run_times": ["search of a film's placings with PET-MAD (120 atoms): 140 s on 16 vCPUs (AMD EPYC).", "r²SCAN+rVV10 relaxation of a slab, 6 runs (48 to 120 atoms): 86 to 1,217 s each on 16 vCPUs (AMD EPYC, Intel Xeon)."]}